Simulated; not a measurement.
{"formula": "Na3LaHo2Se6", "space_group": "C2/m", "property": "relaxed structure and formation energy", "method": {"name": "r²SCAN+rVV10", "program": "our DFT code"}, "notes": ["A learned potential took the relaxation's first steps, and DFT finished it. No distortion of lower symmetry was looked for, except any that an order of spins or orbitals brings, so the crystal may be unstable against one.", "The hull is built from a list of measured and predicted phases of these elements, in the same method. Most of those were relaxed by a learned potential and then loosely by DFT, which in a few left the potential's cell as it was.", "A label such as Na1 counts that element's sites, in the structure's order.", "The formation energy is relative to bcc Na, double hcp La, hcp Ho (taken without spin, though weak 5d moments would lower that metal by about 20 meV per atom in r²SCAN with 4f frozen) and trigonal Se.", "Our list of phases has no other structure of this formula, so none was compared.", "Ho is calculated as trivalent, with its 4f electrons held in the core, so their moment and levels are left out. Its PAW file is pslibrary's, regenerated with an added f projector that was set by agreement with VASP.", "Holding 4f in the core leaves false steps in formation energy from one lanthanide to the next. The energy above the hull mostly cancels these steps. A frozen 4f shell overstates the lanthanides' contraction. In our r²SCAN tests against measured cells, insulators' volumes were typically 2% too large with Pr or Nd and 1 to 2% too small with Dy to Tm, against 0.5% too large with Y, La or Lu.", "The gap in r²SCAN+rVV10 is usually too narrow, but the 4f levels that are left out, above all Pr's and Tb's, can really lie inside a wide gap, and make the real one narrower still."], "values": {"formation_energy_eV_per_atom": -1.993, "energy_above_hull_meV_per_atom": 8, "band_gap_eV": 2.33, "gap_is_direct": false, "least_direct_gap_eV": 2.67, "density_g_per_cm3": 5.41, "volume_Å3_per_atom": 25.87, "magnetic_order_without_4f_moments": "none", "dimensions_of_bonding": 3, "is_polar": false, "nearest_neighbours_Å": {"Ho–Se": 2.86, "Na–Se": 2.94, "La–Se": 2.98}, "neighbours": {"Na1": "6 Se (2 at 2.94 and 4 at 3.06 Å) [NaSe₆ octahedron, angles 86 to 94°]", "Na2": "6 Se (2 at 2.96, 2 at 3.04 and 2 at 3.06 Å) [NaSe₆ octahedron, angles 86 to 95°]", "La": "6 Se at 2.98 Å [LaSe₆ octahedron, angles 86 to 94°]", "Ho": "6 Se at 2.86 Å [HoSe₆ octahedron]", "Se1": "2 Ho at 2.86 Å, 3 Na (1 at 2.94 and 2 at 3.04 Å) and 1 La at 2.98 Å", "Se2": "2 Ho at 2.86 Å, 3 Na (1 at 2.96 and 2 at 3.06 Å) and 1 La at 2.98 Å"}, "lowest_mixture_of_other_formulas": [{"formula": "NaHoSe2", "space_group": "R-3m", "share_of_atoms": 0.667, "formation_energy_eV_per_atom": -1.994, "structure_is_from": "the Materials Project"}, {"formula": "NaLaSe2", "space_group": "R-3m", "share_of_atoms": 0.333, "formation_energy_eV_per_atom": -2.013, "structure_is_from": "the Materials Project"}], "energy_above_that_mixture_meV_per_atom": 8}, "structure": {"cell": {"a": 7.228, "b": 12.527, "c": 7.27, "beta": 109.43}, "sites": [["Na", "2a", 0, 0, 0], ["Na", "4g", 0, 0.3354, 0], ["La", "2d", 0, 0.5, 0.5], ["Ho", "4h", 0, 0.167, 0.5], ["Se", "4i", 0.2317, 0, 0.7355], ["Se", "8j", 0.2481, 0.1735, 0.2654]], "relaxed_in": "r²SCAN+rVV10", "before_relaxation": {"source": "a calculated one from the Alexandria database", "space_group": "C2/m", "cell": {"a": 7.296, "b": 12.641, "c": 7.413, "beta": 109.22}, "sites": [["Na", "2a", 0, 0, 0], ["Na", "4g", 0, 0.3346, 0], ["La", "2d", 0, 0.5, 0.5], ["Ho", "4h", 0, 0.167, 0.5], ["Se", "4i", 0.2314, 0, 0.7319], ["Se", "8j", 0.2499, 0.1729, 0.2692]]}}, "notes_on_the_results": {"notes": ["Through its 6 Se, each Na shares edges with 6 Na, 2 La and 4 Ho, and corners with 2 La and 4 Ho. Through its 6 Se, La shares edges with 6 Na and 6 Ho, and corners with 6 Na. Through its 6 Se, Ho shares edges with 6 Na, 3 La and 3 Ho, and corners with 6 Na.", "No moments survive from a start with parallel spins.", "The band gap is indirect, from Γ to the zone-boundary point k = (0, 1, 0). The least direct gap lies at the zone-boundary point k = (0.5, 0.5, −0.5). Here k is in the reciprocal axes of the conventional cell."], "on_the_method": {"known_error": "On compounds with a large volume per atom in our tests, it missed measured formation enthalpies by 0.06 eV per atom and volumes by 1.7% on average. Its competing phases and elements may have used any of our builds. Put on one zero, their energies agreed within 0.13 meV per atom in nine of ten, but about one magnetic run in fifty ended in another state."}}, "run_times": {"relaxation_and_ground_state": ["The learned potential PET-OMat, first guess at the structure, which DFT may not use (12 atoms): 8 s on 4 vCPUs (AMD EPYC).", "Our DFT code, r²SCAN+rVV10 single point (12 atoms, 36 k-points, spin-polarised): 11 s on 4 vCPUs (AMD EPYC).", "Our DFT code, r²SCAN+rVV10 single point (12 atoms, 5×5×5 k-mesh): 5 s on 16 vCPUs (AMD EPYC).", "Our DFT code, r²SCAN+rVV10 relaxation (12 atoms, 36 k-points, 5 steps): 5 s on 16 vCPUs (AMD EPYC).", "Our DFT code, r²SCAN+rVV10 single point with band energies, 2 runs (12 atoms, 36 k-points): 5 s (bands at 34 k-points) and 10 s (bands at 79 k-points) on 16 vCPUs.", "Our DFT code, r²SCAN+rVV10 single point with band energies (12 atoms, 36 k-points, bands at 8 k-points): 7 s on 4 vCPUs (AMD EPYC).", "Together these used 8.4 vCPU-minutes."]}}